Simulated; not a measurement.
{"formula": "Na2ThUN4", "space_group": "P2/m", "property": "refractive index and optical absorption", "method": {"name": "r²SCAN with spin–orbit coupling, by independent particles, with the shift that would give HSE06's gap without the coupling, and without excitons, local fields or phonons", "program": "dft", "known_error": "In our tests it missed 15 measured gaps of compounds of Tl, Pb or Bi by 0.4 eV on average, mostly too low, and eight refractive indices were 4% too high."}, "notes": ["Each transition is smeared by 0.1 eV, which limits how well an onset is placed.", "The remaining notes are on the crystal's structure and ground state.", "In our tests against measurement, r²SCAN bound U₂N₃ too strongly, by 0.12 to 0.15 eV per atom, though it had UN's formation energy right.", "The gap in r²SCAN is typically 20 to 30% too narrow, by our tests.", "With spin–orbit coupling a gap in r²SCAN is usually too narrow, so it needn't be nearer the real one than the gap without."], "caution": "Some of these results are doubtful; see the notes after them.", "structure": {"cell": {"a": 5.995, "b": 3.605, "c": 6.207, "beta": 110.2}, "sites": [["Na", "1a", 0, 0, 0], ["Na", "1f", 0, 0.5, 0.5], ["Th", "1e", 0.5, 0.5, 0], ["U", "1g", 0.5, 0, 0.5], ["N", "2m", 0.3174, 0, 0.7366], ["N", "2n", 0.3122, 0.5, 0.2887]], "relaxed_in": "r²SCAN", "starting_structure": "a calculated one from the Alexandria database"}, "values": {"refractive_index_at_long_wavelengths": 2.5, "electronic_permittivity": 6.27, "refractive_index_at_589_nm": 2.74, "refractive_index_at_589_nm_by_polarisation": {"nearly perpendicular to the bc plane": 2.31, "along b": 2.92, "at 4° from c": 2.95}, "birefringence_at_long_wavelengths": 0.506, "birefringence_at_589_nm": 0.64, "abbe_number": null, "onset_of_direct_absorption_at_1_per_μm_eV": 2.31, "onset_above_band_gap_eV": 0.33, "onset_of_direct_absorption_at_10_per_μm_eV": 3.02, "direct_absorption_at_589_nm_per_μm": 0.095, "efficiency_of_an_ideal_solar_cell_0.5_μm_thick_by_direct_absorption_percent": 14.6}, "ground_state": {"method": "r²SCAN", "program": "dft", "energy_above_hull_meV_per_atom": 0, "magnetic_order": "none"}, "notes_on_the_results": {"notes": ["Every transition is moved up by 0.99 eV, which without the coupling would make the least direct gap 2.43 eV, as in HSE06. The coupling narrows r²SCAN's least direct gap by 0.32 eV, to 1.11 eV, which the shift makes 2.10 eV. It narrows r²SCAN's band gap by 0.35 eV, and the same change turns the 2.33 eV in HSE06 into 1.98 eV.", "The absorption at 589 nm is rough: near that height above the edge, a sum on this k-mesh without the coupling is up to 50% off the converged absorption. The absorption that is given below without the coupling is the converged one.", "Some polarisation reaches 1 per μm at 2.27 eV, and at 2.42 eV all of them do, a spread of 0.15 eV. The first polarisation lies along b and the last nearly perpendicular to the bc plane, 90° apart.", "Up to 9 eV, the mean ε₂, smoothed by 0.1 eV, has peaks of 5.6 at 4.4 eV and 6.9 at 6.4 eV.", "Light of 589 nm lies above the direct gap, so the index there is the real part of a complex one, which we haven't tested and which can change fast with the wavelength. The mean index rises by 0.2489 from 656 to 486 nm, for an Abbe number of 7.0, which doesn't count, since the crystal absorbs at or near those wavelengths.", "Sunlight (AM1.5G) offers 15.0 mA/cm² above the band gap of 1.98 eV, of which a film 500 nm thick on a mirror, with no reflection at its front, absorbs 9.5 by direct transitions. With only the radiative loss of a perfect absorber with that gap, a film's efficiency would be 14.6%.", "Without the coupling, by the same functional and shift, absorption would reach 1 per μm at 2.69 eV, which is 0.36 eV above its band gap of 2.33 eV; the spread between polarisations would be 0.14 eV; the index at 589 nm would be 2.69; a film's efficiency would be 8.6%.", "With an empty 5f shell, the real absorption can begin far under HSE06's gap. UO₃'s begins about 1 eV under it (Wei et al., Chem. Sci. 16, 6744, 2025), and uranyl salts absorb from 2.5 eV (Skrodzki et al., Sci. Rep. 8, 11629, 2018), though our HSE06 gives UO₂F₂ a gap of 5.0 eV. r²SCAN misplaces the f levels of uranium, so the transitions from or to them are unreliable."]}, "run_times": {"this_property": ["r²SCAN single point (8 atoms, 80 k-points): 11 s on 4 vCPUs (Intel Xeon).", "HSE06 single point with band energies (8 atoms, 128 k-points, bands at 2 k-points): 52 s on 16 vCPUs (AMD EPYC).", "r²SCAN+SOC single point with band energies (8 atoms, 80 k-points, with a search for the band edges over many further k-points): 12 s on 16 vCPUs (Intel Xeon).", "r²SCAN+SOC single point with independent-particle optics (8 atoms, 250 k-points, 6,750-point k-mesh for the optics, 102 empty bands): 24 min on 32 vCPUs (Intel Xeon).", "r²SCAN single point with independent-particle optics (8 atoms, 250 k-points, 6,750-point k-mesh for the optics, 83 bands): 42 s on 16 vCPUs (AMD EPYC).", "r²SCAN single point with independent-particle optics (8 atoms, 140 k-points, 70-point k-mesh for the optics, 83 bands, k·p interpolation between the k-points): 59 s on 4 vCPUs (Intel Xeon).", "Together these used 13 vCPU-hours."]}}